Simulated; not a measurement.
{"formula": "CaFe2O4", "space_group": "Cmcm", "property": "band gap", "method": {"name": "HSE06, without phonons or spin–orbit coupling", "program": "dft", "known_error": "In our tests on 44 magnetic insulators of 3d metals, HSE06 missed the measured gap, mostly an edge of absorption, by 0.7 eV on average, and was usually too wide."}, "notes": ["Whether the gap is direct is judged in the zone of the magnetic cell, which is twice as large as the crystal's primitive cell and folds its bands.", "Excitations within a partly filled d shell can absorb light far below this gap.", "The remaining notes are on the crystal's structure and ground state.", "r²SCAN+U can choose the wrong magnetic order, or give one to a crystal that really has none."], "caution": "The crystal's structure or ground state is in some doubt; see the notes after the results.", "structure": {"cell": {"a": 3.035, "b": 9.882, "c": 10.001}, "sites": [["Ca", "4c", 0, 0.1116, 0.25], ["Fe", "8f", 0, 0.3653, 0.0719], ["O", "4a", 0, 0, 0], ["O", "4c", 0, 0.439, 0.25], ["O", "8f", 0, 0.2678, 0.6075]], "relaxed_in": "r²SCAN+U (U = 2.5 eV on Fe)", "starting_structure": "a calculated one from the Materials Project"}, "values": {"band_gap_eV": 2.99, "gap_type": "indirect", "least_direct_gap_eV": 3.31, "sizes_of_the_largest_moments_within_atomic_spheres_μB": {"Fe": 3.93}}, "measured": ["Measured on Ca(FeO2)2 (Pnma): band gap 1.92 eV (powder, diffuse reflectance).", "Measured on CaFe2O4 (orthorhombic, Pnma): band gap 1.9 eV.", "Measured on CaFe2O4 (Pnma): band gap 1.9 eV (p-type).", "Measured on CaFe2O4 (Pnma): ordered moment 4 μB (for Fe, 4.2 K)."], "ground_state": {"method": "r²SCAN+U", "program": "dft", "energy_above_hull_meV_per_atom": 21, "band_gap_eV": 2.09, "magnetic_order": "antiferromagnetic"}, "notes_on_the_results": {"notes": ["The remaining notes are on the crystal's structure and ground state.", "The crystal lies 21 meV per atom above another structure of this formula, one from the Materials Project in space group Pnma.", "In its magnetic order, a distortion shifts atoms by up to 0.02 Å, which is averaged out in the structure that is given."]}, "run_times": {"this_property": ["HSE06 single point with band energies (28 atoms, 24 k-points, bands at 6 k-points, spin-polarised): 61 s on 16 vCPUs (AMD EPYC)."]}}